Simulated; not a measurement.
{"formula": "SrVAsO6", "space_group": "P-31c", "property": "Seebeck coefficient against doping and temperature", "of": {"carriers": "electrons"}, "method": {"name": "Boltzmann equation at a constant relaxation time, on HSE06's bands with spin–orbit coupling, as our own script fitted them to its levels and r²SCAN's", "program": "The DFT code and BoltzTraP2 26.3.1", "known_error": "In our only tests with gaps over 1 eV in r²SCAN, on three oxides and TiCoSb, whose gaps reach 2.2 eV, it fell short of all 14 measured coefficients, typically by a third. Our checks add no k-points between the lines that a note describes, so a value can occasionally be off by several times what they show, above all where many bands cross near an edge, as in a supercell."}, "notes": ["Each mass is that of one parabolic band with as many electrons and the same conductivity or Seebeck coefficient.", "While one sign of carrier conducts, the coefficient depends on how the relaxation time changes with energy, and not on its length. The second set of values has scattering in proportion to the density of states, which in doped crystals missed measurements by more, nearly always falling short, and sometimes had the wrong sign.", "The highest power factor is sought among the dopings of 10¹⁷ to 10²¹ per cm³ that give the coefficient the carriers' own sign, and leave the Fermi level within 0.5 eV of the gap.", "Doping only moves the Fermi level in the static crystal's bands, which is crude at 10²¹ per cm³. Phonon drag and polarons are left out, and whether the crystal can be so doped or so heated isn't calculated.", "The remaining notes are on the crystal's structure and ground state.", "The gap in r²SCAN is typically 20 to 30% too narrow, by our tests."], "caution": "Some of these results are doubtful; see the notes after them.", "values": {"net_doping_per_cm3": [1e+18, 1e+19, 1e+20, 1e+21], "seebeck_coefficient_microvolt_per_K": {"300 K": [-608, -410, -214, -47], "600 K": [-671, -472, -274, -87], "900 K": [-706, -508, -310, -117]}, "seebeck_coefficient_with_scattering_by_density_of_states_microvolt_per_K": {"300 K": [-589, -391, -198, -33], "600 K": [-651, -453, -255, -63], "900 K": [-682, -484, -285, -87]}, "seebeck_coefficient_by_axis_microvolt_per_K": {"a": {"300 K": [-609, -411, -214, -47], "600 K": [-671, -472, -274, -87], "900 K": [-706, -508, -310, -117]}, "c": {"300 K": [null, null, null, null], "600 K": [null, null, null, null], "900 K": [null, null, null, null]}}, "conductivity_over_relaxation_time_1e18_per_ohm_m_s": {"300 K": [0.021, 0.21, 2.1, 17], "600 K": [0.019, 0.19, 1.8, 15], "900 K": [0.016, 0.16, 1.6, 14]}, "conductivity_over_relaxation_time_by_axis_1e18_per_ohm_m_s": {"a": {"300 K": [0.031, 0.31, 3.1, 25], "600 K": [0.028, 0.28, 2.7, 23], "900 K": [0.024, 0.24, 2.4, 20]}, "c": {"300 K": [null, null, null, null], "600 K": [null, null, null, null], "900 K": [null, null, null, null]}}, "fermi_level_above_the_conduction_band_bottom_eV": {"300 K": [-0.12, -0.06, 0.0, 0.15], "600 K": [-0.29, -0.17, -0.05, 0.13], "900 K": [-0.48, -0.31, -0.12, 0.11]}, "conductivity_mass_in_electron_masses": {"300 K": [1.4, 1.4, 1.4, 1.7], "600 K": [1.5, 1.5, 1.5, 1.8], "900 K": [1.7, 1.7, 1.8, 2.1]}, "seebeck_mass_in_electron_masses": {"300 K": [2.4, 2.4, 2.3, 1.6], "600 K": [2.0, 2.0, 1.9, 1.5], "900 K": [1.7, 1.7, 1.7, 1.5]}, "highest_power_factor_over_relaxation_time_1e10_W_per_m_K2_s": {"300 K": 9.9, "600 K": 17, "900 K": 22}, "doping_at_that_power_factor_per_cm3": {"300 K": 2e+20, "600 K": 3e+20, "900 K": 4e+20}, "seebeck_coefficient_at_that_power_factor_microvolt_per_K": {"300 K": -169, "600 K": -177, "900 K": -182}, "gap_of_these_bands_eV": 3.15}, "structure": {"cell": {"a": 4.949, "c": 10.742}, "sites": [["Sr", "2b", 0, 0, 0], ["V", "2c", "1/3", "2/3", 0.25], ["As", "2d", "2/3", "1/3", 0.25], ["O", "12i", 0.0063, 0.3917, 0.653]], "relaxed_in": "r²SCAN", "starting_structure": "a calculated one from the Alexandria database"}, "ground_state": {"method": "r²SCAN", "program": "dft", "energy_above_hull_meV_per_atom": 58, "magnetic_order": "none"}, "notes_on_the_results": {"notes": ["The bands are r²SCAN's, corrected by a fit to HSE06's own levels at 38 k-points. Near the edges the fit misses a point that is left out of it by about 4 meV, on average.", "The bands have a gap of 3.15 eV, against a gap of 1.99 eV in r²SCAN with spin–orbit coupling.", "Within 0.3 eV of their bottom, the conduction bands have minima at Γ (one valley) and at A (one valley, 0.01 eV higher). Valleys with a barrier of under 15 meV between them count as one. Where two bands cross, the interpolation can make the crossing look like a valley.", "The sums count the calculated bands' states within 1.2 eV of the band edges, with BoltzTraP2's limit on the Fermi function's argument (fd._FD_XMAX) set to 60. For the second set, our script finds the mean squared velocity at each energy in bins of 0.005 meV, on up to eight randomly shifted k-meshes.", "BoltzTraP2 interpolated the bands from 232 k-points that symmetry leaves distinct, and misses further points near the edges by about 2 meV. The crystal's lattice planes lie up to 10.7 Å apart, so each k-point near a band edge was put on a line of 16 across the zone, at right angles to those planes. As a check, the sums were repeated with lines of half as many, and with a Fourier series that is smoother from one line to the next, each time with other random shifts. That changes the given tables of Seebeck coefficients and conductivities by 3% or less, with a coefficient's size taken as at least 86 μV/K and at most 500. Any that it changes by over 5%, or doesn't give, is null, as is an axis's coefficient wherever its conductivity is. So is any mass or power factor that rests on one, or itself changes by over 10%, or whose best doping isn't settled. The values along an axis are null wherever it conducts under 2% as well as the best, since the fit's errors of a few meV can exceed the bands' own dispersion along it.", "The values without an axis are for grains of all orientations side by side. It can conduct under 5% as well along c as it does at best, so the coefficient there is of little use."]}, "run_times": {"this_property": ["r²SCAN+SOC single point with band energies, 4 runs (18 atoms, 48 k-points): from 8 s (bands at 8 k-points) to 23 s (bands at 54 k-points) on 16 vCPUs, summing to 63 s.", "Gaussian-process model of a hybrid's correction to the bands, 3 runs: 1 to 2 s each on 4 vCPUs (Intel Xeon), summing to 4 s.", "HSE06+SOC single point with band energies, 4 runs (18 atoms, 32 k-points, light settings): from 63 s (bands at 6 k-points) to 93 s (bands at 9 k-points) on 32 vCPUs (AMD EPYC), summing to 4.9 min.", "r²SCAN+SOC single point with band energies, 2 runs (18 atoms, 48 k-points, bands at 87 k-points): 43 to 44 s each on 16 vCPUs (Intel Xeon).", "BoltzTraP2, band interpolation and Boltzmann transport, 3 runs (18 atoms, 22 bands): from 27 s to 46 s (both of those: 232 irreducible k-points) on 4 vCPUs (AMD EPYC), summing to 1.9 min.", "BoltzTraP2, band interpolation and search for valleys (18 atoms, 22 bands, 64 irreducible k-points): 3 s on 4 vCPUs (AMD EPYC).", "Together these used 3.4 vCPU-hours."]}}